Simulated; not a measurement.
{"formula": "SrCu2F11", "space_group": "I4/mcm", "property": "relaxed structure and formation energy", "method": {"name": "r²SCAN", "program": "dft", "known_error": "On oxides and halides in our tests, it missed measured formation enthalpies by 0.07 eV per atom and volumes by 1% on average. Its competing phases and elements may have used any of our builds. Put on one zero, their energies agreed within 0.13 meV per atom in nine of ten, but about one magnetic run in fifty ended in another state."}, "notes": ["A learned potential took the relaxation's first steps, and DFT finished it. No distortion of lower symmetry was looked for, except any that an order of spins or orbitals brings, so the crystal may be unstable against one.", "The hull is built from a list of measured and predicted phases of these elements, in the same method. Most of those were relaxed by a learned potential and then loosely by DFT, which in a few left the potential's cell as it was.", "In our tests the cohesive energies of 22 transition metals missed by 0.4 eV per atom on average, and a compound carries its elements' errors in proportion.", "A label such as F1 counts that element's sites, in the structure's order.", "The formation energy is relative to fcc Sr (ferromagnetic in r²SCAN, unlike the real metal; the moments lower that metal by about 8 meV per Sr atom), fcc Cu and F₂ molecules.", "Our list of phases has no other structure of this formula, so none was compared.", "DFT overbinds the F₃⁻ ion. In our test of the free ion, F⁻ and F₂ bind by 1.03 eV in CCSD(T), but by 1.76 in r²SCAN and 1.24 in HSE06. So a crystal that holds it can seem more stable than it is, by about that difference for each ion. In our tests on three salts of Br₃⁻ and I₃⁻, which are measured from the solid halogens, r²SCAN and HSE06 differed by under 0.1 eV, against 0.6 to 0.7 for those of F₃⁻.", "r²SCAN can choose the wrong magnetic order, or give one to a crystal that really has none."], "caution": "Some of these results are doubtful; see the notes after them.", "structure": {"cell": {"a": 8.954, "c": 10.492}, "sites": [["Sr", "4a", 0, 0, 0.25], ["Cu", "8h", 0.2057, 0.7057, 0], ["F", "4d", 0, 0.5, 0], ["F", "8h", 0.3579, 0.8579, 0], ["F", "32m", 0.101, 0.2054, 0.382]], "relaxed_in": "r²SCAN", "before_relaxation": {"source": "a calculated one from the Alexandria database", "space_group": "I4/mcm", "cell": {"a": 9.192, "c": 10.512}, "sites": [["Sr", "4a", 0, 0, 0.25], ["Cu", "8h", 0.2116, 0.7116, 0], ["F", "4d", 0, 0.5, 0], ["F", "8h", 0.3642, 0.8642, 0], ["F", "32m", 0.1057, 0.2017, 0.3802]]}}, "values": {"formation_energy_eV_per_atom": -1.757, "energy_above_hull_meV_per_atom": 115, "cohesive_energy_eV_per_atom": 3.13, "band_gap_eV": 1.01, "gap_is_direct": true, "least_direct_gap_eV": 1.01, "density_g_per_cm3": 3.35, "volume_Å3_per_atom": 15.02, "magnetic_order": "antiferromagnetic", "kind_of_order_is_decided_in_this_method": true, "net_moment_μB_per_formula_unit": 0.0, "dimensions_of_bonding": 3, "is_polar": false, "nearest_neighbours_Å": {"Cu–F": 1.75, "F–F": 1.8, "Sr–F": 2.47}, "neighbours": {"Sr": "8 F at 2.47 Å [SrF₈ square antiprism]", "Cu": "6 F (4 at 1.75, 1 at 1.93 and 1 at 2.60 Å) [CuF₅ square pyramid]", "F1": "2 F at 1.80 Å (180° apart) and 2 Cu at 2.60 Å", "F2": "1 F at 1.80 Å and 1 Cu at 1.93 Å (F–F–Cu 180°)", "F3": "1 Cu at 1.75 Å and 1 Sr at 2.47 Å"}, "lowest_mixture_of_other_formulas": [{"formula": "SrCuF6", "space_group": "R-3m", "share_of_atoms": 0.571, "formation_energy_eV_per_atom": -2.431, "structure_is_from": "OQMD"}, {"formula": "CuF3", "space_group": "R-3c", "share_of_atoms": 0.286, "formation_energy_eV_per_atom": -1.662, "structure_is_from": "our own calculations"}, {"formula": "F2", "space_group": "C2/c", "share_of_atoms": 0.143, "formation_energy_eV_per_atom": -0.048, "structure_is_from": "the Materials Project"}], "energy_above_that_mixture_meV_per_atom": 115}, "notes_on_the_results": {"notes": ["Through its 8 F, Sr shares corners with 8 Cu. Through its 6 F, Cu shares corners with 4 Sr and 1 Cu (Cu–F–Cu 180°).", "The band gap is direct, at a point near k = (0.75, 0.25, 0.02). The valence bands are as high at the zone-boundary point k = (0.5, 0, 0.5), to within 0.01 eV. The conduction bands are as low at the zone-boundary point k = (0.5, 0.5, 0), to within 0.01 eV. Here k is in the reciprocal axes of the conventional cell.", "Without a U, the gap in r²SCAN of a compound with moments on an open d shell can be several times too narrow."]}, "run_times": {"relaxation_and_ground_state": ["The learned potential PET-MAD, first guess at the structure, which DFT may not use (28 atoms): 16 s on 4 vCPUs (AMD EPYC).", "r²SCAN single point, 2 runs (28 atoms): 16 s (75 k-points, light settings) and 24 s (3×3×3 k-mesh, spin-polarised) on 4 vCPUs (AMD EPYC).", "r²SCAN single point, 8 runs (spin-polarised): from 9 s (28 atoms, 4×4×4 k-mesh, light settings) to 25 s (56 atoms, 32 k-points, light settings) on 16 vCPUs, summing to 2.4 min.", "r²SCAN relaxation, 3 runs (28 atoms, spin-polarised): from 20 s (5×5×5 k-mesh, 2 steps) to 44 s (5×5×5 k-mesh, 6 steps) on 16 vCPUs (AMD EPYC), summing to 91 s.", "r²SCAN single point (28 atoms, 75 k-points, spin-polarised, light settings): 49 s on 16 vCPUs (AMD EPYC).", "r²SCAN single point with band energies, 3 runs (28 atoms, 5×5×5 k-mesh, spin-polarised): from 42 s (bands at 50 k-points) to 95 s (bands at 55 k-points) on 16 vCPUs, summing to 3.0 min.", "Together these used 2.1 vCPU-hours."]}}